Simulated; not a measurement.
{"formula": "Co2HfTe3", "space_group": "P2_1/m", "property": "band gap", "method": {"name": "HSE06, without phonons or spin–orbit coupling", "program": "dft", "known_error": "In our tests HSE06 left no gap in two magnets that are measured to have one of about 1 eV or more."}, "notes": ["The calculation keeps the crystal's symmetry, so it could miss a gap that needs orbitals or charges to order, or atoms to pair.", "The remaining notes are on the crystal's structure and ground state.", "r²SCAN+rVV10 can give a metal moments that are too large, or that the real one lacks, and can choose the wrong order.", "r²SCAN puts the magnetic metals Cr, Fe and Co too low in energy beside many of their compounds, so this crystal's energy above the hull may be too high."], "caution": "Some of these results are doubtful; see the notes after them.", "values": {"band_gap_eV": 0.0}, "structure": {"cell": {"a": 7.522, "b": 3.935, "c": 10.288, "beta": 105.7}, "sites": [["Co", "2e", 0.0367, 0.25, 0.4246], ["Co", "2e", 0.6017, 0.25, 0.088], ["Hf", "2e", 0.1913, 0.25, 0.6953], ["Te", "2e", 0.5707, 0.25, 0.8321], ["Te", "2e", 0.7415, 0.25, 0.5071], ["Te", "2e", 0.9611, 0.25, 0.1644]], "relaxed_in": "r²SCAN+rVV10", "starting_structure": "a calculated one from the Alexandria database"}, "ground_state": {"method": "r²SCAN+rVV10", "program": "dft", "energy_above_hull_meV_per_atom": 110, "band_gap_eV": 0.0, "band_gap_with_spin_orbit_eV": 0.0, "magnetic_order": "antiferromagnetic", "kind_of_order_is_decided_in_this_method": false}, "notes_on_the_results": {"notes": ["HSE06's state is the lower of two that were found with the d or f orbitals filled differently, by 10 meV per atom.", "The remaining notes are on the crystal's structure and ground state.", "The magnetic order is undecided, since the lowest states are too close to rank with confidence.", "Against the structure on which the magnetic orders were first compared, the lowest one's relaxation strains the crystal by up to 1.6% and shifts atoms by up to 0.14 Å."]}, "run_times": {"this_property": ["HSE06 single point with band energies (24 atoms, 18 k-points, bands at 9 k-points, spin-polarised): 37 min on 32 vCPUs (Intel Xeon).", "PBEsol+U single point, 3 runs (24 atoms, 8 k-points, spin-polarised): 41 to 74 s each on 4 vCPUs (Intel Xeon), summing to 2.6 min.", "PBEsol+U search for the lowest filling of the orbitals (24 atoms, 8 k-points, spin-polarised, light settings): 18 min on 16 vCPUs (Intel Xeon).", "PBEsol+U single point, 2 runs (24 atoms, 8 k-points, spin-polarised): 2.8 to 13 min each on 4 vCPUs (Intel Xeon).", "PBEsol+U single point (24 atoms, 8 k-points, spin-polarised): 5.0 min on 16 vCPUs (Intel Xeon).", "HSE06 single point with band energies (24 atoms, 18 k-points, bands at 9 k-points, spin-polarised): 5.5 min on 32 vCPUs (Intel Xeon).", "Together these used 30 vCPU-hours."]}}